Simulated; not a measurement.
{"formula": "Mg5In3", "space_group": "Fmmm", "property": "orbital make-up of the electronic states", "method": {"name": "r²SCAN, with Löwdin's projections of the states", "program": "our DFT code", "known_error": "In our tests on 61 crystals, our DFT code and VASP agreed within 0.05 eV on a centre and 1 point on a share nine times in ten, but another choice of orbitals often changes a share by 10 to 60% of itself, and typically moves a centre by 0.1 eV, or by 0.3 for an early metal's d and 0.7 for a metal's p."}, "notes": ["Our DFT code projects the states on free atoms' orbitals, made orthogonal by Löwdin's method, and our own script averages over energy, so counts and shares are approximate.", "A shell's centre is the mean energy of the middle 80% of its filled states, over all its element's atoms, and its marks are the means around their 10% and 90% points. Its count includes its share of the bonds, so a formally empty shell has one too.", "Energies are from the Fermi level, and states are counted down to −17 eV. A shell may have gaps between its marks, so its centre is a mean and needn't be a level. Weight in a distant band can pull a mark far out, and the centre too.", "Densities of states are of both spins, and are converged to about 5%, except beside narrow peaks and in dips. Those at the Fermi level are averaged over about 0.1 eV, so beside a steep edge they take in its tail.", "These states are calculated without spin–orbit coupling, which would split In 5p."], "caution": "Some of these results are doubtful; see the notes after them.", "values": {"filled_shells": {"In 5s": {"electrons_per_atom": 1.5, "centre_eV": -5.45, "lower_mark_eV": -8.1, "upper_mark_eV": -1.5}, "In 5p": {"electrons_per_atom": 3.1, "centre_eV": -2.78, "lower_mark_eV": -6.2, "upper_mark_eV": -0.6}}, "states_at_the_fermi_level_per_eV_per_atom": 0.35, "mean_states_per_eV_per_atom_in_ranges_from_the_fermi_level": {"−1.5 to 0 eV": 0.38, "−0.3 to 0 eV": 0.38, "0 to 0.3 eV": 0.34, "0 to 1.5 eV": 0.37}, "shares_at_the_fermi_level_percent": {"In 5p": 50, "In 5s": 9, "the rest": 41}, "states_at_the_fermi_level_per_eV_per_atom_of_its_element": {"In 5s": 0.082, "In 5p": 0.47}}, "structure": {"cell": {"a": 6.392, "b": 8.803, "c": 12.814}, "sites": [["Mg", "4a", 0, 0, 0], ["Mg", "16j", 0.25, 0.25, 0.1255], ["In", "4b", 0, 0, 0.5], ["In", "8i", 0, 0, 0.2416]], "relaxed_in": "r²SCAN", "starting_structure": "a calculated one from the Alexandria database"}, "ground_state": {"method": "r²SCAN", "program": "our DFT code", "energy_above_hull_meV_per_atom": 10, "magnetic_order": "none"}, "notes_on_the_results": {"notes": ["Within 1.5 eV of the Fermi level the density of states, per eV and atom and averaged over about 0.1 eV, is highest (0.44) at the upper end of that range. Within 1.5 eV of the Fermi level it is lowest (0.34) at +0.25 eV.", "The rest of the states lies in shells that aren't named, such as most elements' outer s, or in no orbital, as between the atoms. At the Fermi level it is so large that the named shells are a poor description. Most metals' empty p shells aren't projected on, so their neighbours' counts and shares take in part of that weight.", "The remaining notes are on the crystal's structure and ground state.", "Learned potentials relaxed some other structures of this formula and put them higher, and DFT didn't calculate them, so one may still be lower."]}, "run_times": {"this_property": ["Our DFT code, r²SCAN single point with density of states (8 atoms, 8×8×8 k-mesh, 14×14×14 k-mesh for the density of states): 18 s on 16 vCPUs (AMD EPYC)."]}}